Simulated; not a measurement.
{"formula": "KNaNdTaO5", "space_group": "P4/nmm", "property": "point defect", "of": {"defect": "Mg on Na's site"}, "method": {"name": "HSE06 supercell at one k-point, with the atoms held where r²SCAN left them after a search in PBEsol, and corrected for its size", "program": "VASP 6.6.1, with our DFT code for the band gap and the permittivities, and pydefect 0.10.1 for the correction"}, "notes": ["Charges from +1 to −1 were calculated, in a supercell of 72 atoms whose images lie 11.5 Å apart. There, at one mean-value k-point, away from Γ, VASP relaxed twelve defect structures with PBEsol, and then, with r²SCAN, the best at each charge that the defect held. A relaxation stops, often at its first step in the second functional, once it is predicted to gain under 4 meV more in the first or 8 meV in the second, and that gain is counted. One that runs out of steps may have up to 50 meV left. The size correction (after Kumagai and Oba) uses a static permittivity of 11.9 to 12.9 by axis.", "This Mg has its usual valence at a charge of +1, so at −1 the last electrons may be trapped on the host's atoms beside it, or lie in its own 3s shell. Only the nearest neighbours are listed, so longer bonds may be left out.", "In such a compound of Ta, HSE06's gap may be too wide as well as too narrow, and the levels' depths err with it.", "The remaining notes are on the crystal's structure and ground state.", "Nd is calculated as trivalent, with its 4f electrons held in the core, so their moment and levels are left out. Its PAW file is pslibrary's, regenerated with an added f projector that was set by agreement with VASP.", "The gap in r²SCAN is usually too narrow, but the 4f levels that are left out, above all Pr's and Tb's, can really lie inside a wide gap, and make the real one narrower still.", "The ground state's values with spin–orbit coupling are our DFT code's without it, plus the changes that VASP finds in r²SCAN, since our DFT code can't add it with our PAW files that hold 4f electrons in the core."], "caution": "Some of these results are doubtful; see the notes after them.", "structure": {"origin_choice": 2, "cell": {"a": 5.742, "c": 8.246}, "sites": [["K", "2a", 0.75, 0.25, 0], ["Na", "2c", 0.25, 0.25, 0.2409], ["Nd", "2b", 0.75, 0.25, 0.5], ["Ta", "2c", 0.25, 0.25, 0.7431], ["O", "2c", 0.25, 0.25, 0.9664], ["O", "8j", 0.0201, 0.0201, 0.6726]], "relaxed_in": "r²SCAN", "starting_structure": "a calculated one from the Materials Project"}, "values": {"host_band_gap_eV": 4.97, "stable_charges": null, "transition_levels": [{"charges": "+1/-1", "above_valence_band_eV": null, "below_conduction_band_eV": null}]}, "ground_state": {"method": "r²SCAN", "program": "our DFT code", "energy_above_hull_meV_per_atom": 0, "magnetic_order_without_4f_moments": "none"}, "notes_on_the_results": {"notes": ["VASP then ran HSE06 on two of the defect's structures and on the perfect cell, with the atoms held. Those are the states that were stable in r²SCAN or might become so, and the hybrid hasn't tested any other charge. The valence-band top is the perfect cell's highest level, moved by r²SCAN's step from its k-point to the true top, and the gap of 5.0 eV is HSE06's by our DFT code. These values leave out spin–orbit coupling, which hardly changes the ground state's gap. The 4f electrons of Nd are held in the core, so any band edge, level or trapping that they would bring is left out.", "As the Fermi level rises through the gap, the defect's charge seems to go from +1 to −1. (+1/−1) isn't settled: at a charge of 0, the search for a trapped electron found only one that has at most a quarter of its orbital on any one atom, and whose depth this method can't give. Such a carrier can still be a small polaron that one atom shares with its neighbours. By r²SCAN or r²SCAN+rVV10, with the self-interaction taken out, most that we examined had over two thirds of their orbital on seven atoms. Whatever that state's energy, the charges +1 and −1 cross 4.76 eV above the valence-band top and 0.21 eV below the conduction-band bottom, so the donor level is at least that deep. The charge of −1 may not be stable at all, since the state at a charge of 0 may lie lower.", "Counting from the valence-band top, the study from r²SCAN's energies, in the same gap, has (+1/−1) unsettled at 4.62 eV. Not all of that study's levels are settled.", "At a charge of +1, it has 5 O at 2.10 to 2.14 Å, where Na had 5 O at 2.26 to 2.31 Å. At a charge of −1, it has 5 O at 2.11 to 2.38 Å, where Na had 5 O at 2.26 to 2.31 Å.", "At a charge of −1 the extra electrons spread widely from each of the search's usual starting structures that settled in PBEsol, whose conduction band lies too low. So four distorted starting structures were relaxed again at a k-point where that band lies 0.46 eV higher. The lowest structure that kept those electrons localised was relaxed in r²SCAN at the usual k-point, and kept them there too."], "on_the_method": {"known_error": "Twenty donors' levels were 0.13 eV from measured ones on average, but the eight deeper than 0.1 eV were 0.3 off and the worst 1.2."}}, "run_times": {"this_property": ["Our DFT code, r²SCAN single point (18 atoms, 36 k-points): 5 s on 4 vCPUs (AMD EPYC).", "Our DFT code, HSE06 single point (18 atoms, 32 k-points): 19 s on 16 vCPUs (AMD EPYC).", "Our DFT code, r²SCAN single point with band energies (18 atoms, 64 k-points, bands at 4 k-points): 15 s on 4 vCPUs (Intel Xeon).", "Our DFT code, r²SCAN DFPT Γ-point phonons, permittivity and Born charges with their ground state (18 atoms, 36 k-points): 2.6 min on 16 vCPUs (AMD EPYC).", "pydefect, finite-size charge corrections, 22 runs: 2 to 4 s each on 4 vCPUs, summing to 56 s.", "Its runs, timed or not, include those on the perfect crystal, and the semilocal search for the defect's structures."]}}